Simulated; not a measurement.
{"step": "SiH3Cl* → SiH2Cl* + H*", "face": "Mo₃Si(110)", "about": "Part of a network of reactions for the thermal atomic layer deposition of Mo3Si on itself. The slab was cut from the crystal at rev-vdW-DF2's lattice (a = 4.891 Å), and is 6.7 Å thick, with its lowest 44% of atoms held and Si outermost. In rev-vdW-DF2 it had the lowest surface energy of 15 endings of 5 low-index faces that aren't polar, each in its smallest cell, at chemical potentials midway between those of the film's equilibria with its two neighbouring solids. In rev-vdW-DF2's tests of this slab with Cl, CO and an adatom, a finer k-mesh than the energies' moved an energy of adsorption by up to 0.008 eV (0.5%), a wider cell (where the site was the same) by 0.005 eV (0.3%), and more held layers by 0.05 eV (3.1%), where the percentages are of those energies' mean size.", "method": "Plane-wave PAW DFT in our DFT code. rev-vdW-DF2 made the structures and vibrations, from starts that learned potentials proposed, and r²SCAN+rVV10, optB88-vdW and RPBE are single points on those structures. optB88-vdW is close kin to rev-vdW-DF2, so their agreement shows little, and RPBE has no dispersion, so it binds large fragments too weakly. A star marks what is adsorbed. Each fragment is alone in its cell on a clean face, where a film that grows is crowded and rough. Energies are electronic, with no zero-point energy unless they say so. The slab is Mo48Si24, with its lowest 32 atoms held, in a cell of 1.35 nm² by 22.5 Å, with a dipole correction. Its k-mesh is 2×2 shifted for structures and 3×3 shifted for energies, which are extrapolated from a Gaussian smearing of 0.2 eV. Each energy had a search for lower electronic states. rev-vdW-DF2's also tested for a magnet, and the other methods have spin only where it found one. Wavenumbers are with the slab held still, so by the reduced mass the stretch of a bond to one of its atoms is too low, by up to about half where that atom is much the lighter. Reactants and products are each at their lowest found, and apart, from runs that aren't among those timed here. For a metal complex that any cycle doses, a whole silane, H2, O2, O3 and N2O, that is only among the forms in which it lands from the gas. Free molecules and solids were relaxed in rev-vdW-DF2 too, in cells and meshes of their own, and each method has one cutoff for them and the slab. Atoms count as bonded within 1.22 times the sum of their covalent radii plus 0.1 Å, and hollows of different stacking aren't told apart.", "search": "The learned potential PET-MAD began 18 scans and 40 guesses with the bonds half made, and refined the lowest, which it also tried at 24 other places. Another learned potential climbed from 32 copies of the lowest tops. DFT tried 1 of the lowest paths, and a lower one may exist. Moves between sites and conformers are taken to be faster than the step. One calculator jumped between all these structures, which is the likely cause of any warning on its trajectory's energy.", "known_errors": ["Against 15 barriers of small molecules on Ru, Rh, Ir and NiAl, derived from measurements (three are those of functionals that match molecular beams, one of them RPBE), the mean absolute error was 0.41 eV (46% of the mean size) in rev-vdW-DF2, 0.50 (55%) in r²SCAN+rVV10, 0.35 (39%) in optB88-vdW and 0.16 (18%) in RPBE. On average rev-vdW-DF2 put the 7 from the gas 0.56 eV (77%) too low, the 5 splittings on the surface 0.29 eV (31%) too low and the 3 recombinations 0.28 eV (22%) too high. In rev-vdW-DF2, 29 differences between them of over 0.2 eV (0.87 on average) were 58% off, and 86% had the right sign. So rev-vdW-DF2 missed our pass mark (0.2 eV and 25%, with differences under 50% off and 85% right in sign). RPBE met it. Trends between faces are barely tested. No measured case had a halogen, a precursor or a large ligand, or was on Mo or a silicide.", "A random 162 steps were searched again on PET-MAD alone, about three times as hard and from another seed. In rev-vdW-DF2 its top was over 0.1 eV lower (about 14% of a typical barrier) in 24, and that much higher in 11. Only 10 of the lower ones were converged saddles that lead to the products, and those were at most 0.5 eV lower.", "As a test of the program alone, VASP made r²SCAN+rVV10 single points on the same structures for 1099 steps of smaller fragments without spin. Its barriers differed from our DFT code's by a mean 0.004 eV (0.6% of their mean size), and by at most 0.03."], "outcome": "The top is a saddle that was converged on DFT's forces, with a negative curvature along its mode. DFT relaxations from its two sides gave the structures before and after it. Those could stop at 0.05 eV/Å, so either may be a shelf and no true minimum.", "top_above_the_reactants_eV": {"rev-vdW-DF2": 0.17, "r²SCAN+rVV10": 0.21, "optB88-vdW": 0.17, "RPBE": 0.16, "range": "0.05 eV, 28% of their mean size (0.04 eV without RPBE)"}, "top_above_the_free_molecule_eV": {"rev-vdW-DF2": -1.4, "r²SCAN+rVV10": -1.48, "optB88-vdW": -1.26, "RPBE": -0.73, "range": "0.75 eV, 62% of their mean size (0.22 eV without RPBE)", "signs": "agree"}, "reaction_energy_eV": {"rev-vdW-DF2": 0.25, "r²SCAN+rVV10": 0.32, "optB88-vdW": 0.27, "RPBE": 0.29, "range": "0.07 eV, 25% of their mean size (0.07 eV without RPBE)", "signs": "agree"}, "rates": {"about": "By transition-state theory, at kT/h over the highest in free energy of the top and the two sides, with no tunnelling, diffusion or count of equivalent paths. Where two fragments meet, a constant is per site, and is to be multiplied by both coverages. The adsorbate's atoms vibrate harmonically on a rigid slab, with imaginary modes and those under 50 cm⁻¹ raised to that, which understates the entropy of what is loosely bound.", "°C": [200, 300, 400], "forward": {"rev-vdW-DF2_zero_point_change_to_the_top_eV": -0.07, "rev-vdW-DF2_prefactor_over_the_top_at_300_°C_per_s": "1.2e+13", "log10_rate_constant_per_s": {"rev-vdW-DF2": [10.6, 11.1, 11.5], "r²SCAN+rVV10": [9.9, 10.6, 11.0], "optB88-vdW": [10.5, 11.0, 11.4], "RPBE": [10.2, 10.8, 11.2], "range": [0.7, 0.5, 0.5], "range_without_RPBE": [0.7, 0.5, 0.5]}}, "backward": "In every method its free energy only falls, so it's at the theory's ceiling of kT/h, about 1e13 per s.", "from_the_gas": {"about": "Of an ideal gas that is trapped at every collision, and then either leaves or takes this step, on 15 sites a nm².", "collisions_per_site_and_s_at_10_Pa": [9900.0, 9000.0, 8300.0], "log10_chance_per_collision": {"rev-vdW-DF2": [0.0, 0.0, 0.0], "r²SCAN+rVV10": [0.0, 0.0, 0.0], "optB88-vdW": [0.0, 0.0, 0.0], "RPBE": [0.0, 0.0, -0.1], "range": [0.0, 0.0, 0.1], "range_without_RPBE": [0.0, 0.0, 0.0]}}}, "in_rev-vdW-DF2": {"apart": {"SiH3Cl*": "Si to 2 Mo and 2 Si; H to 1 Mo (×2)", "H*": "H to 3 Mo", "SiH2Cl*": "Si to 2 Mo and 2 Si; H to 1 Mo"}, "along_the_path": {"before": {"eV_against_the_top_on_the_structures_mesh": -0.17, "parting_Si1–H3_Å": 1.71, "bonded": "Si to 2 Mo and 2 Si; H to 1 Mo (×2)"}, "top": {"eV_against_the_top_on_the_structures_mesh": 0.0, "parting_Si1–H3_Å": 2.34, "bonded": "Si to 2 Mo and 2 Si; H to 1 Mo (×2)"}, "after": {"eV_against_the_top_on_the_structures_mesh": -0.01, "parting_Si1–H3_Å": 2.56, "bonded": "Si to 2 Mo and 2 Si; H to 1 Mo; H to 1 Mo and 1 Si"}}, "at_the_top": {"bonds_to_the_slab_Å": {"Si1–Mo(s)": [2.51, 2.72], "Si1–Si(s)": [2.73, 2.76], "H2–Mo(s)": [1.85], "H3–Mo(s)": [1.8]}, "own_bonds_Å": {"Si1–H2": 1.68, "Si1–H4": 1.49, "Si1–Cl5": 2.13}, "bader_charge_e": -0.59, "bader_charges_e": {"Si1": 1.65, "H2": -0.56, "H3": -0.32, "H4": -0.63, "Cl5": -0.73}, "work_function_eV": {"clean": 4.7, "with_it": 4.96}, "d_band_centre_of_the_bonded_atoms_when_clean_eV": -0.28, "largest_move_of_a_slab_atom_Å": 0.17, "wavenumbers_cm-1": "388i 60 70 139 208 291 445 544 560 697 777 1262 1439 1538 2117", "structure_Å": "Si1 0.00 0.00 1.68; H2 0.51 -1.57 1.42; H3 -0.89 2.09 1.12; H4 -1.08 -0.28 2.67; Cl5 1.58 0.52 3.01; Mo(s) 0.48 -1.64 -0.44; Mo(s) -0.33 1.34 -0.42; Si(s) -1.95 -0.81 -0.05; Si(s) 2.09 0.50 -0.05"}}, "notes": ["In rev-vdW-DF2, r²SCAN+rVV10, optB88-vdW, RPBE the top lies below the reactants or the products, so the barrier is only the rise to the higher of those."], "run_times": ["a search for a fragment's poses with the learned potential PET-MAD (77 atoms): 253 s on 16 vCPUs (AMD EPYC).", "a search for a step's saddles with the learned potential PET-MAD (77 atoms): 780 s on 16 vCPUs (AMD EPYC).", "rev-vdW-DF2 search for a saddle and its ends in our DFT code, with the learned potential PET-MAD choosing the steps (77 atoms): 298 s on 16 vCPUs (AMD EPYC).", "rev-vdW-DF2 relaxation of a slab in our DFT code (72 atoms): 31 s on 16 vCPUs (AMD EPYC).", "rev-vdW-DF2 single point on a slab in our DFT code, with a search for lower electronic states, 3 runs (72 to 77 atoms): 19 to 316 s each on 16 vCPUs (AMD EPYC).", "r²SCAN+rVV10 single point on a slab in our DFT code, with a search for lower electronic states, 2 runs (72 to 77 atoms): 95 to 216 s each on 16 vCPUs (AMD EPYC).", "optB88-vdW single point on a slab in our DFT code, with a search for lower electronic states, 2 runs (72 to 77 atoms): 30 to 73 s each on 16 vCPUs (AMD EPYC).", "RPBE single point on a slab in our DFT code, with a search for lower electronic states, 2 runs (72 to 77 atoms): 39 to 45 s each on 16 vCPUs (AMD EPYC).", "searches for saddles and their ends with a learned potential, and not DFT (77 atoms): 18 s on one shared H100.", "rev-vdW-DF2 force constants of an adsorbate by finite differences in our DFT code (77 atoms): 568 s on 16 vCPUs (AMD EPYC)."]}